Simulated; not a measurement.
{"material": "AlN with Mg on 8.33% of the cation sites and Hf on 8.33% of the cation sites, as a (0001) film at +2% biaxial strain", "series": ["AlN with 4 Mg on cation sites and 4 X on cation sites, in a cell of 48 formula units, as a film at +2% strain: the element X changes", "AlN with 4 Mg on cation sites and 4 Hf on cation sites, in a cell of 48 formula units, as a film: the strain changes", "AlN with 4 X on cation sites and 4 Hf on cation sites, in a cell of 48 formula units, as a film at +2% strain: the element X changes", "AlN with n Mg on cation sites and n Hf on cation sites, in a cell of 48 formula units, as a film at +2% strain: the number n changes"], "method": "Plane-wave PAW DFT in our DFT code, with static nuclei, in a neutral periodic cell of 48 formula units, Al40Mg4Hf4N48. Structures were searched with the learned potential PET-MAD, which also proposed the steps, and relaxed on r²SCAN+rVV10's forces at the k-point (¼, ¼, ¼). Values in r²SCAN, PBEsol and LDA are each relaxed again in that functional, on its own lattice, and HSE06's are single points on the r²SCAN+rVV10 structures. Energies, gaps and charges are taken on four k-points that include Γ, after a search for lower electronic states, which also tries spin in the main method, and in the others if the gap is narrow. A gap is between the last filled and the first empty level there, a defect's included. The smooth cutoff is centred at 570 eV, or 510 eV in HSE06. The film is a bulk cell with no surfaces, whose plane is held at this strain from the same composition's stress-free wurtzite phase (positive is tensile). Its height is free. The cations are in one fixed quasi-random arrangement. Coordinations are Hoppe's effective ones, with their weighted bond lengths. The layered structure is the wurtzite's own cell, relaxed with each column's mean buckling held at zero, so it needn't be a minimum. Two cells' levels are lined up by the mean electrostatic potential at their N atoms. There is no vibrational, surface or interface energy.", "known_errors": ["The checks against measurements give mean differences, for r²SCAN+rVV10 unless another method is named. Our marks were set beforehand. A value's is in brackets, and changes between compositions or stresses have to be within 50% of their size, with 80% going the right way.", "The lattice constant a, against AlScN and GaScN films: 0.8% off on 13 values (mark 1%); the changes are 31% off; 9 of 9 go the right way. This met our marks.", "The ratio c/a, against AlScN, AlBN, GaScN and ZnMgO films: 0.9% off on 20 values (mark 1.5%); the changes are 33% off; 12 of 12 go the right way. This met our marks.", "The HSE06 gap, against AlScN, AlBN, AlYN and ZnMgO films: 12% off on 13 values (mark 10%); the changes are 39% off; 7 of 8 go the right way. This missed our marks.", "The dopant's share past which rock salt is lower than wurtzite, against where it first appears in films: 33% off on 4 values (mark 25%). This missed our marks. It's 49% against 35 to 40% in AlScN, 37% against 58% in ZnMgO, and 19% against 30% in AlCrN.", "Other dopants weren't checked, nor the effects of vacancies or strain.", "VASP's r²SCAN+rVV10 differs by 1% on 7 energies (of 339 meV per formula unit on average).", "In undoped crystals, on 33 energies (of 350 meV per formula unit on average), the differences from the RPA are 3% for r²SCAN+rVV10, 5% for r²SCAN, 9% for PBEsol, 6% for LDA and 4% for HSE06.", "A doped cell's stress-free phases are searched twice, the second time harder. So a lower form may remain.", "Another quasi-random arrangement of the dopants changed 36 energies between phases by 5% on average, and 27 meV per formula unit at most."], "energy_over_the_wurtzite_phase_meV_per_formula_unit": {"layered hexagonal (held flat)": {"r²SCAN+rVV10": 191.3, "r²SCAN": 199.4, "PBEsol": 161.8, "LDA": 159.9, "HSE06": 192.6, "methods_agree_on_the_sign": "yes"}}, "lowest_of_these": {"r²SCAN+rVV10": "wurtzite", "r²SCAN": "wurtzite", "PBEsol": "wurtzite", "LDA": "wurtzite", "HSE06": "wurtzite"}, "changes": {"from": "AlN with Mg on 8.33% of the cation sites and Hf on 8.33% of the cation sites, as a (0001) film at 0% biaxial strain", "the layered hexagonal (held flat) phase's energy over the wurtzite phase's, in meV per formula unit": {"r²SCAN+rVV10": -131.6, "r²SCAN": -129.5, "PBEsol": -127.1, "LDA": -132.4, "HSE06": -129.3, "methods_agree_on_the_sign": "yes"}, "the wurtzite phase's gap, in eV": {"r²SCAN+rVV10": -0.07, "r²SCAN": -0.06, "PBEsol": -0.07, "LDA": -0.07, "HSE06": -0.08, "methods_agree_on_the_sign": "yes"}, "the wurtzite phase's last filled and first empty levels, in eV": {"HSE06": [0.18, 0.11]}}, "phases": {"wurtzite": {"search": "PET-MAD relaxed 17 starts, of which 17 kept this phase, and r²SCAN+rVV10 refined 1.", "r²SCAN+rVV10": {"a_A": 3.234, "c_A": 4.916, "c_over_a": 1.52, "mean_u": 0.394, "least_and_most_buckling_of_a_column_A": [0.29, 0.59], "volume_per_cation_site_A3": 22.27, "by_element": {"Al": {"coordination": 4.0, "bond_A": 1.913, "bader_charge_e": 2.5}, "Mg": {"coordination": 4.0, "bond_A": 2.077, "bader_charge_e": 1.7}, "Hf": {"coordination": 4.1, "bond_A": 2.056, "bader_charge_e": 2.34}, "N": {"coordination": 3.9, "bond_A": 1.931, "bader_charge_e": -2.42}}, "mean_stress_in_the_plane_GPa": 7.5}, "r²SCAN": {"a_A": 3.238, "c_A": 4.927}, "PBEsol": {"a_A": 3.243, "c_A": 4.914}, "LDA": {"a_A": 3.218, "c_A": 4.871}, "gap_eV": {"r²SCAN+rVV10": 3.09, "r²SCAN": 3.12, "PBEsol": 2.64, "LDA": 2.63, "HSE06": 3.87}}, "layered hexagonal (held flat)": {"r²SCAN+rVV10": {"a_A": 3.234, "c_A": 4.369, "c_over_a": 1.351, "mean_u": 0.5, "least_and_most_buckling_of_a_column_A": [0.0, 0.0], "volume_per_cation_site_A3": 19.79, "by_element": {"Al": {"coordination": 3.9, "bond_A": 1.885, "bader_charge_e": 2.52}, "Mg": {"coordination": 4.5, "bond_A": 2.03, "bader_charge_e": 1.7}, "Hf": {"coordination": 4.5, "bond_A": 2.038, "bader_charge_e": 2.33}, "N": {"coordination": 3.9, "bond_A": 1.904, "bader_charge_e": -2.44}}, "mean_stress_in_the_plane_GPa": -16.7}, "r²SCAN": {"a_A": 3.238, "c_A": 4.382}, "PBEsol": {"a_A": 3.243, "c_A": 4.368}, "LDA": {"a_A": 3.218, "c_A": 4.323}, "gap_eV": {"r²SCAN+rVV10": 2.38, "r²SCAN": 2.41, "PBEsol": 1.95, "LDA": 1.89, "HSE06": 3.14}, "last_filled_and_first_empty_levels'_shifts_from_the_wurtzite_phase_eV": {"HSE06": [0.93, 0.2]}}}, "r²SCAN+rVV10_structure_of_the_wurtzite_phase": {"cell_A": [[9.704, 0.0, 0.0], [0.0, 11.205, 0.0], [0.0, 0.0, 9.833]], "fractional_positions": {"Al": "0.0001 0.9996 0.9993; 0.1657 0.2464 0.9985; 0.0017 0.1615 0.2517; 0.1633 0.4077 0.2490; 0.9985 0.9987 0.5029; 0.1635 0.2456 0.5030; 0.9996 0.1657 0.7505; 0.1639 0.4118 0.7525; 0.0063 0.5031 0.9946; 0.1596 0.7560 0.9949; 0.0023 0.6725 0.2546; 0.1619 0.9244 0.2528; 0.9964 0.5003 0.5076; 0.1599 0.7585 0.5066; 0.9999 0.6687 0.7499; 0.1653 0.9206 0.7516; 0.3321 0.0001 0.9985; 0.5011 0.2486 0.9996; 0.3318 0.1680 0.2506; 0.5010 0.4029 0.2486; 0.5022 0.2428 0.5033; 0.3342 0.1621 0.7513; 0.3327 0.4919 0.0010; 0.4988 0.7564 0.9903; 0.5025 0.9288 0.2553; 0.5040 0.7583 0.5100; 0.4979 0.9199 0.7516; 0.8327 0.2445 0.9940; 0.6661 0.1590 0.2525; 0.6695 0.9981 0.5033; 0.8333 0.2455 0.5055; 0.6651 0.1655 0.7513; 0.8357 0.4166 0.7559; 0.6615 0.4979 0.9898; 0.8409 0.7539 0.9946; 0.8357 0.9239 0.2529; 0.6726 0.4989 0.5117; 0.8367 0.7530 0.5069; 0.6711 0.6699 0.7532; 0.8363 0.9180 0.7522", "Mg": "0.3318 0.0023 0.4978; 0.5009 0.4099 0.7497; 0.3307 0.6692 0.7548; 0.6674 0.0002 0.9945", "Hf": "0.3276 0.6710 0.2265; 0.3317 0.4965 0.4927; 0.8374 0.4126 0.2383; 0.6690 0.6726 0.2418", "N": "0.9992 0.0027 0.1936; 0.1617 0.2474 0.1926; 0.9977 0.1650 0.4454; 0.1488 0.4106 0.4415; 0.9989 0.0031 0.6953; 0.1645 0.2479 0.6967; 0.9998 0.1659 0.9439; 0.1663 0.4139 0.9474; 0.0136 0.5087 0.1908; 0.1519 0.7617 0.1910; 0.9988 0.6642 0.4472; 0.1521 0.9138 0.4411; 0.9999 0.4992 0.7003; 0.1540 0.7579 0.6967; 0.0013 0.6655 0.9435; 0.1650 0.9190 0.9472; 0.3313 0.0024 0.1983; 0.5027 0.2428 0.1954; 0.3313 0.1837 0.4397; 0.5172 0.4112 0.4446; 0.3303 0.9991 0.7061; 0.4994 0.2345 0.6917; 0.3325 0.1678 0.9479; 0.4970 0.4158 0.9591; 0.3325 0.4843 0.2074; 0.5009 0.7674 0.1881; 0.3330 0.6791 0.4436; 0.5127 0.9133 0.4447; 0.3199 0.4937 0.6927; 0.5123 0.7543 0.6996; 0.3298 0.6632 0.9790; 0.4876 0.9136 0.9422; 0.6698 0.9991 0.2051; 0.8344 0.2370 0.1916; 0.6705 0.1651 0.4465; 0.8343 0.4156 0.4479; 0.6703 0.9997 0.6988; 0.8345 0.2521 0.6979; 0.6665 0.1793 0.9410; 0.8367 0.4176 0.9569; 0.6560 0.4952 0.1887; 0.8462 0.7573 0.1922; 0.6691 0.6650 0.4501; 0.8351 0.9150 0.4474; 0.6805 0.5061 0.7018; 0.8351 0.7508 0.6981; 0.6686 0.6680 0.9548; 0.8471 0.9115 0.9418"}}, "run_times": ["one phase's search with PET-MAD, and its r²SCAN+rVV10 relaxations in our DFT code, 2 runs (96 atoms): 154 to 206 s each on 8 vCPUs (AMD EPYC).", "one phase's r²SCAN+rVV10 relaxations in our DFT code as a clamped film, with starts and steps from PET-MAD (96 atoms): 123 s on 8 vCPUs (AMD EPYC).", "one route's r²SCAN+rVV10 relaxations and elastic bands in our DFT code, with starts and steps from PET-MAD (96 atoms): 616 s on 8 vCPUs (AMD EPYC 9755).", "r²SCAN+rVV10 single points in our DFT code, with a search for lower electronic states and Bader charges (96 atoms): 434 s on 8 vCPUs (AMD EPYC 9755).", "the phases, bands and saddle relaxed again in r²SCAN, in our DFT code, with steps from PET-MAD (96 atoms): 590 s on 8 vCPUs (AMD EPYC 9755).", "r²SCAN single points in our DFT code, with a search for lower electronic states (96 atoms): 244 s on 8 vCPUs (AMD EPYC 9755).", "the phases, bands and saddle relaxed again in PBEsol, in our DFT code, with steps from PET-MAD (96 atoms): 287 s on 8 vCPUs (AMD EPYC 9755).", "PBEsol single points in our DFT code, with a search for lower electronic states (96 atoms): 46 s on 8 vCPUs (AMD EPYC 9755).", "the phases, bands and saddle relaxed again in LDA, in our DFT code, with steps from PET-MAD (96 atoms): 291 s on 8 vCPUs (AMD EPYC 9755).", "LDA single points in our DFT code, with a search for lower electronic states (96 atoms): 41 s on 8 vCPUs (AMD EPYC 9755).", "HSE06 single points in our DFT code, with a search for lower electronic states (96 atoms): 26 s on one H100."]}